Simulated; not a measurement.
{"formula": "Mg6AlO8", "space_group": "Fm-3m", "property": "Bader charges", "method": {"name": "r²SCAN, with Bader's analysis of the density", "program": "our DFT code", "known_error": "In our tests on over 100 crystals, our DFT code's and VASP's mean charges of an element differed by 0.01 e in the median, and by about 0.3 e at most, in perchlorates, where our DFT code's match a calculation with all the electrons."}, "notes": ["Sites are numbered by element in the order of the structure's list, and are given only where an element's atoms differ by 0.05 e or more.", "A Bader charge is not an oxidation state: in a salt it's usually smaller, and in an alloy it also counts how the atoms share the space.", "Our own script averages the atoms' charges, and gives any maximum of the density on a bond between two like atoms of a non-metal or metalloid to those atoms.", "Electrons between the atoms, as in an electride, count as an atom's unless the density has a maximum there.", "The remaining notes are on the crystal's structure and ground state.", "Without a U, r²SCAN can turn an insulating oxide or halide with moments into a metal.", "r²SCAN can give a metal moments that are too large, or that the real one lacks, and can choose the wrong order."], "caution": "The crystal's structure or ground state is in some doubt; see the notes after the results.", "values": {"mean_charges_e": {"Mg": 1.75, "Al": 2.57, "O": -1.63}, "charges_of_unlike_sites_e": {"O1": -1.68, "O2": -1.62}, "mean_basin_volumes_Å3": {"Mg": 4.5, "Al": 3.1, "O": 14.5}}, "structure": {"cell": {"a": 8.354}, "sites": [["Mg", "24d", 0, 0.25, 0.25], ["Al", "4a", 0, 0, 0], ["O", "8c", 0.25, 0.25, 0.25], ["O", "24e", 0.2283, 0, 0]], "relaxed_in": "r²SCAN", "starting_structure": "a calculated one from the Alexandria database"}, "ground_state": {"method": "r²SCAN", "program": "our DFT code", "energy_above_hull_meV_per_atom": 111, "magnetic_order": "ferromagnetic", "kind_of_order_is_decided_in_this_method": false}, "notes_on_the_results": {"notes": ["The remaining notes are on the crystal's structure and ground state.", "The magnetic order is undecided, since no order with opposed spins was tried.", "The ground state's Fermi level lies about 0.2 eV below a gap of about 6.0 eV, with 1 hole between them for every 15 atoms."]}, "run_times": {"this_property": ["Our DFT code, r²SCAN single point with Bader charges (15 atoms, 9×9×9 k-mesh, spin-polarised): 35 s on 4 vCPUs (AMD EPYC)."]}}